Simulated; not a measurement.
{"formula": "Ta2CSe2", "space_group": "R-3m", "property": "electric field gradients and quadrupole couplings", "method": {"name": "r²SCAN+rVV10", "program": "our DFT code", "known_error": "In our tests on 74 crystals, 83 quadrupole couplings of various elements lay typically 10% from the measured ones, and within 25% four times in five, though small ones can be far off."}, "notes": ["The gradients are for atoms at rest. Vzz is the tensor's principal value of largest size. A coupling is the size of eQVzz/h, for the isotope's tabulated quadrupole moment Q (Stone, IAEA, INDC(NDS)-0833, 2021).", "Spin–orbit coupling is left out, which can move the gradients at and beside Ta. In our tests it moved some heavy elements' by next to nothing, and Bi's in Bi₂Se₃ by over half."], "caution": "Some of these results are doubtful; see the notes after them.", "values": {"sites": {"Ta": {"Vzz_1e21_V_per_m2": -7.63, "asymmetry": 0.0, "Vzz_axis": "along c", "isotope": "181Ta", "quadrupole_coupling_size_MHz": 584, "highest_NQR_line_MHz": 125}, "C": {"Vzz_1e21_V_per_m2": 0.06, "asymmetry": 0.01}, "Se": {"Vzz_1e21_V_per_m2": -5.8, "asymmetry": 0.0}}}, "structure": {"cell": {"a": 3.323, "c": 27.278}, "sites": [["Ta", "6c", 0, 0, 0.3754], ["C", "3a", 0, 0, 0], ["Se", "6c", 0, 0, 0.2264]], "relaxed_in": "r²SCAN+rVV10", "starting_structure": "a calculated one from the Alexandria database"}, "ground_state": {"method": "r²SCAN+rVV10", "program": "our DFT code", "energy_above_hull_meV_per_atom": 0, "magnetic_order": "none"}, "notes_on_the_results": {"notes": ["By Löwdin's projections, Ta's d orbitals hold 3.86 electrons, and dxy + dx²−y² − (dxz + dyz)/2 − dz² is −0.04, with z along the axis of Vzz. These counts move charge from anions to cations, so they compare only between sites with like neighbours, and to about 0.03 electron. A positive imbalance makes Vzz more positive, but uneven p orbitals, which aren't counted, often outweigh it.", "At C and Se, a coarser mesh of k-points may change the gradient by up to a quarter, or by 0.04 × 10²¹ V/m² where it is small.", "The remaining notes are on the crystal's structure and ground state.", "The crystal's relaxation moved far from the starting structure.", "The crystal's relaxation began in space group C2/m with 5 atoms in the primitive cell, and ended within 0.03 Å of the higher symmetry of space group R-3m.", "An estimate puts this formula's other structure higher. It rests on a stored DFT result in VASP's r²SCAN+rVV10, shifted by a fit to the scale of our DFT code's r²SCAN+rVV10. Only the shift depends on a structure that a learned potential relaxed."]}, "run_times": {"this_property": ["Our DFT code, r²SCAN+rVV10 single point with electric field gradients, 2 runs (5 atoms): 11 s (2,166 k-points) and 20 s (5,000 k-points) on 16 vCPUs (AMD EPYC).", "Our DFT code, r²SCAN+rVV10 single point (5 atoms, 1,125 k-points): 9 s on 16 vCPUs (Intel Xeon).", "Together these used 11 vCPU-minutes."]}}